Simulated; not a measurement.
{"formula": "MgTi4S8", "space_group": "C2/m", "property": "relaxed structure and formation energy", "method": {"name": "r²SCAN", "program": "dft", "known_error": "On compounds other than oxides and halides in our tests, it missed measured formation enthalpies by 0.06 eV per atom and volumes by 1.6% on average. Its competing phases and elements may have used any of our builds. Put on one zero, their energies agreed within 0.13 meV per atom in nine of ten, but about one magnetic run in fifty ended in another state."}, "notes": ["A learned potential took the relaxation's first steps, and DFT finished it. No distortion of lower symmetry was looked for, except any that an order of spins or orbitals brings, so the crystal may be unstable against one.", "The hull is built from a list of measured and predicted phases of these elements, in the same method. Most of those were relaxed by a learned potential and then loosely by DFT, which in a few left the potential's cell as it was.", "In our tests the cohesive energies of 22 transition metals missed by 0.4 eV per atom on average, and a compound carries its elements' errors in proportion.", "The states at the Fermi level are averaged over about 0.1 eV.", "A label such as Ti1 counts that element's sites, in the structure's order.", "The formation energy is relative to hcp Mg, ω-Ti (lower in r²SCAN than its usual form) and orthorhombic S₈."], "structure": {"cell": {"a": 11.857, "b": 6.86, "c": 8.494, "beta": 133.52}, "sites": [["Mg", "2a", 0, 0, 0], ["Ti", "4h", 0, 0.2591, 0.5], ["Ti", "4i", 0.2607, 0, 0.515], ["S", "4i", 0.0261, 0, 0.7237], ["S", "4i", 0.4647, 0, 0.2629], ["S", "8j", 0.2173, 0.247, 0.2649]], "relaxed_in": "r²SCAN", "before_relaxation": {"source": "a calculated one from the Alexandria database", "space_group": "C2/m", "cell": {"a": 11.831, "b": 6.843, "c": 8.548, "beta": 133.16}, "sites": [["Mg", "2a", 0, 0, 0], ["Ti", "4h", 0, 0.2592, 0.5], ["Ti", "4i", 0.2595, 0, 0.5125], ["S", "4i", 0.027, 0, 0.7242], ["S", "4i", 0.4657, 0, 0.2643], ["S", "8j", 0.2174, 0.2481, 0.2651]]}}, "values": {"formation_energy_eV_per_atom": -1.583, "energy_above_hull_meV_per_atom": 2, "cohesive_energy_eV_per_atom": 4.97, "band_gap_eV": 0.0, "states_at_fermi_level_per_eV_per_atom": 0.48, "unenhanced_sommerfeld_coefficient_mJ_per_K2_per_mol_of_atoms": 1.13, "density_g_per_cm3": 3.13, "volume_Å3_per_atom": 19.27, "magnetic_order": "none", "dimensions_of_bonding": 3, "is_polar": false, "nearest_neighbours_Å": {"Ti–S": 2.39, "Mg–S": 2.57}, "neighbours": {"Mg": "6 S at 2.57 Å [MgS₆ octahedron, angles 83 to 97°]", "Ti1": "6 S (2 at 2.41, 2 at 2.45 and 2 at 2.46 Å) [TiS₆ octahedron]", "Ti2": "6 S at 2.39 to 2.49 Å [TiS₆ octahedron, angles 86 to 92°]", "S1": "3 Ti (2 at 2.46 and 1 at 2.49 Å) and 1 Mg at 2.57 Å", "S2": "3 Ti (1 at 2.39 and 2 at 2.41 Å)", "S3": "3 Ti (1 at 2.43, 1 at 2.45 and 1 at 2.48 Å) and 1 Mg at 2.57 Å"}, "shortest_distances_of_other_pairs_Å": {"Mg–Ti": 3.17, "Ti–Ti": 3.31}, "lowest_mixture_of_other_formulas": [{"formula": "MgTi8S16", "space_group": "P-3m1", "share_of_atoms": 0.641, "formation_energy_eV_per_atom": -1.547, "structure_is_by_analogy": true}, {"formula": "Ti2S3", "space_group": "Cc", "share_of_atoms": 0.256, "formation_energy_eV_per_atom": -1.641, "structure_is_by_analogy": true}, {"formula": "MgS", "space_group": "Fm-3m", "share_of_atoms": 0.103, "formation_energy_eV_per_atom": -1.677, "structure_is_from": "the Materials Project"}], "energy_above_that_mixture_meV_per_atom": 2}, "notes_on_the_results": {"notes": ["Through its 6 S, Mg shares faces with 2 Ti, and corners with 12 Ti. Through its 6 S, Ti1 shares edges with 6 Ti, and corners with 4 Mg. Through its 6 S, Ti2 shares a face with 1 Mg, edges with 6 Ti, and corners with 2 Mg.", "Learned potentials relaxed some other structures of this formula and put them higher, and DFT didn't calculate them, so one may still be lower. The nearest are in space groups R-3m and F-43m, and are estimated to lie about 5 and 30 meV per atom higher.", "The relaxed crystal is itself among the listed phases, one from Alexandria.", "Weak moments appear on a coarse mesh of k-points, but not on the finest."]}, "run_times": {"relaxation_and_ground_state": ["The learned potential PET-MAD, first guess at the structure, which DFT may not use (13 atoms): 7 s on 4 vCPUs (AMD EPYC).", "r²SCAN single point, 2 runs (13 atoms): 14 s (5×5×5 k-mesh, light settings) and 19 s (45 k-points, spin-polarised) on 4 vCPUs (AMD EPYC).", "r²SCAN single point, 15 runs: from 8 s (13 atoms, 120 k-points, spin-polarised, light settings) to 48 s (13 atoms, 360 k-points, spin-polarised) on 16 vCPUs (AMD EPYC), summing to 4.0 min.", "r²SCAN relaxation (13 atoms, 180 k-points, spin-polarised, 6 steps): 27 s on 16 vCPUs (AMD EPYC).", "r²SCAN single point with band energies (13 atoms, 192 k-points, bands at 242 k-points): 19 s on 16 vCPUs (AMD EPYC).", "Together these used 79 vCPU-minutes."]}}